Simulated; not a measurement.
{"formula": "GaSnO2", "space_group": "R-3m", "property": "plasma frequency and Fermi velocity", "method": {"name": "r²SCAN", "program": "The DFT code and BoltzTraP2 26.3.1", "known_error": "In our tests on 28 metals, its plasma frequencies missed the measured ones by 13% in the median and were mostly too high, most of all in the magnets Fe and FeSn, at 1.7 and 2.6 times the measured."}, "notes": ["BoltzTraP2 interpolated the bands from 438 irreducible k-points. The sums over the Fermi surface are at 300 K, without spin–orbit coupling. The plasma frequency is Drude's, unscreened. All electrons are taken to have one mean free path λ, which isn't calculated. Correlations that make electrons heavier are left out."], "values": {"plasma_frequency_eV": 6.62, "rms_fermi_velocity_1e5_m_per_s": 14.7, "resistivity_times_mean_free_path_1e-16_ohm_m2": 16.9, "lowest_plasma_frequency_eV": 1.69, "highest_plasma_frequency_eV": 8.01, "resistivity_times_mean_free_path_along_best_axis_1e-16_ohm_m2": 11.6, "resistivity_times_mean_free_path_along_worst_axis_1e-16_ohm_m2": 187}, "structure": {"cell": {"a": 3.046, "c": 19.797}, "sites": [["Ga", "3a", 0, 0, 0], ["Sn", "3b", 0, 0, 0.5], ["O", "6c", 0, 0, 0.3836]], "relaxed_in": "r²SCAN", "starting_structure": "a calculated one from the Alexandria database"}, "ground_state": {"method": "r²SCAN", "program": "dft", "energy_above_hull_meV_per_atom": 131, "magnetic_order": "none"}, "notes_on_the_results": {"notes": ["The plasma frequency is 8.01 eV in the ab plane and 1.69 along c, with a root mean square of 6.62. On their own k-mesh, these sums have 0.10 states per eV and atom at the Fermi level.", "The resistivity times λ is 11.6 × 10⁻¹⁶ Ω m² in the ab plane and 187 along c, with a harmonic mean of 16.9."]}, "run_times": {"this_property": ["r²SCAN single point with band energies, 3 runs (4 atoms, 1,024 k-points): from 9 s (bands at 144 k-points) to 12 s (bands at 438 k-points) on 4 vCPUs (AMD EPYC), summing to 31 s.", "BoltzTraP2, band interpolation and Boltzmann transport, 2 runs (4 atoms, 2 bands): 6 s (144 irreducible k-points) and 7 s (438 irreducible k-points) on 4 vCPUs (AMD EPYC).", "Together these used 2.9 vCPU-minutes."]}}